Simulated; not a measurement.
{"material": "amorphous SiO₂/largely crystalline HfO₂ with an oxide layer of 50% Li and 50% Ta", "family": "dipole layers between amorphous silica and largely crystalline hafnia", "design": {"dopant": "Li", "codopant": "Ta", "share": 50}, "added_cations_1e14_per_cm2": {"Li": 3.63, "Ta": 3.63}, "method": "Learned potentials made this structure. NEP89 quenched the two films, and PET-MAD relaxed them, and then, with every mass set to 25 u, melted the middle of the stack at 5000 K, held it at 3200 K for 4.5 ps, cooled it to 1400 K in 9 ps and then to 100 K, and relaxed it. r²SCAN at 500 eV (PAW, Γ point, dipole correction) then relaxed it for up to 12 steps, towards 0.12 eV/Å. Atoms tagged 0 stayed where the potentials put them, and those tagged 2 moved as one body. The undoped stacks' and crystalline oxides' values were calculated beforehand in the DFT code, with the same PAW files. A threshold shift is the vacuum step of a blank, which is the same stack with a layer of HfO₂, less this stack's.", "check_against_measurements": "This method missed its check: for six elements, differences between mean shifts were 0.32 V off, where 0.25 was allowed and predicting no change gives 0.44. That supports a large change's direction, and not its size. The other quantities are unchecked. No measured shift was compared for Li.", "limits": "There is no silicon channel, gate metal or fixed charge, and the layer was put at the interface by hand. The potentials have no explicit long-range electrostatics. PET-MAD's energies favour large dipoles more than r²SCAN's do, so it probably exaggerates differences between layers. The slab's free faces can set its gap. The melt's height is fixed by an assumed volume for each oxide, which the added thickness mostly repeats.", "note": "This is one small glass. Its step scatters from glass to glass by 0.6 to 1.2 V, depending on the layer, so only the mean of many is a prediction. A state's shares are as the DFT code divides it among the atoms, and another division would give other shares.", "zero_of_the_shifts": "The blank only adds HfO₂ to HfO₂, which should shift nothing, yet its vacuum step lies 0.26 ± 0.05 V from that of the stack with no layer, for an unknown cause. So the zero of these shifts is unsure by about that much, and those from the blank were mostly more negative than the measured ones.", "threshold_shift_of_all_cells_V": {"mean": -0.584, "standard_error": 0.069, "cells": 128, "mean_from_the_stack_with_no_layer": -0.319}, "r2SCAN": {"vacuum_step_hafnia_less_silica_eV": -0.378, "slab_gap_eV": 4.389, "highest_filled_state_shares": {"O": 0.95, "Si": 0.0, "Hf": 0.05, "Li": 0.0, "Ta": 0.0}, "lowest_empty_state_shares": {"O": 0.36, "Si": 0.03, "Hf": 0.03, "Li": 0.01, "Ta": 0.58}, "threshold_shift_V": -0.898, "largest_force_left_eV_per_angstrom": 0.093, "dopants": {"Li": {"effective_coordination_number": 3.2, "oxygen_bond_angstrom": 1.968, "share_of_its_oxygens_on_Si": 0.62, "share_of_its_oxygens_on_Hf": 0.38}, "Ta": {"effective_coordination_number": 4.16, "oxygen_bond_angstrom": 1.868, "share_of_its_oxygens_on_Si": 0.44, "share_of_its_oxygens_on_Hf": 0.38}}, "Si_O_Si_bridges": 44, "oxygens_on_one_Si": 9, "O_O_bonds": 0}, "structure_from_the_learned_potentials": {"cell_angstrom": [10.5, 10.5, 29.0], "elements": "O O O O O O Si O Si Si Si O O O O O Si Si Si O O O O O O Si Si Si O O O Si O O O O Si O O O O Si O O O O Si Si O O Si Si O O Si O O O O O Si Si Si Si O O O Si O O O Si O O Hf O O Hf Hf Hf O O O Hf O O O O Hf O O O Hf O O Hf O O O O Hf O Hf O O Hf O O O O O O Hf Hf Hf O Hf Hf O O O Hf Hf O Hf O O O Hf O Hf O O O O O O O O Hf Hf O O Hf O Li O O Li O Li O O O Ta O O Ta O O O Ta Ta Li", "tags": "01000110010010111010110110011101111010000110111101110000110000011010101022221112112112212212212122211122122221112211111112221112121121212122221111111111111111111111", "positions_angstrom": [[2.609, 7.785, 8.528], [7.111, 6.304, 12.74], [5.663, 5.964, 8.744], [4.306, 8.141, 6.579], [8.296, 1.01, 6.416], [8.211, 8.584, 12.021], [6.768, 2.011, 12.025], [8.242, 5.737, 7.739], [5.286, 4.387, 8.678], [9.307, 3.779, 12.214], [10.488, 8.053, 6.693], [6.395, 3.799, 7.669], [3.577, 3.96, 12.433], [2.153, 3.563, 5.959], [4.906, 4.088, 10.224], [1.304, 9.775, 9.637], [3.514, 4.509, 10.958], [8.825, 5.439, 6.253], [1.25, 8.195, 9.35], [3.838, 4.085, 8.016], [4.785, 10.38, 10.998], [3.429, 6.151, 11.077], [0.274, 1.742, 6.249], [7.807, 3.269, 11.928], [2.406, 9.074, 14.732], [6.728, 1.001, 6.746], [0.624, 3.317, 6.493], [3.65, 10.165, 14.623], [7.609, 6.855, 10.101], [9.724, 0.053, 11.011], [6.477, 1.127, 8.374], [5.868, 0.295, 9.702], [9.976, 2.689, 13.277], [7.235, 9.913, 10.089], [7.375, 4.886, 15.085], [6.797, 8.0, 7.763], [0.785, 3.436, 9.7], [1.538, 8.068, 6.175], [9.853, 0.628, 8.444], [2.889, 5.972, 6.504], [6.051, 10.086, 6.322], [2.334, 7.142, 11.789], [0.97, 1.85, 9.999], [4.785, 4.361, 5.599], [4.76, 9.472, 13.603], [2.161, 4.132, 10.165], [4.616, 9.168, 12.002], [0.208, 0.451, 9.786], [9.567, 6.902, 5.955], [10.116, 3.921, 10.772], [8.208, 10.06, 11.35], [7.168, 7.406, 11.582], [9.976, 4.324, 5.924], [4.895, 9.647, 8.644], [7.15, 6.618, 8.556], [6.222, 2.207, 5.762], [1.812, 6.69, 13.26], [1.128, 7.343, 10.72], [7.487, 4.775, 5.49], [0.604, 3.731, 8.048], [3.409, 4.463, 6.482], [5.507, 8.925, 7.325], [6.265, 3.812, 6.048], [8.044, 5.838, 14.031], [3.114, 8.549, 11.839], [0.049, 7.833, 8.345], [5.656, 2.25, 13.166], [2.859, 7.511, 6.944], [9.314, 5.121, 13.152], [9.984, 9.557, 6.344], [7.708, 0.678, 12.454], [9.77, 0.587, 6.837], [8.953, 3.517, 21.496], [1.96, 8.768, 21.503], [7.203, 10.182, 21.981], [3.703, 1.122, 23.51], [0.154, 4.643, 19.739], [3.738, 0.655, 18.089], [2.007, 3.347, 19.318], [5.455, 2.269, 23.084], [3.138, 1.012, 13.929], [3.744, 2.129, 19.621], [3.708, 8.813, 23.461], [0.338, 0.839, 17.855], [0.079, 4.774, 15.97], [1.956, 6.046, 21.693], [7.206, 6.373, 23.505], [0.376, 7.338, 19.156], [7.204, 4.932, 21.98], [1.955, 3.518, 21.498], [8.797, 4.543, 17.944], [5.458, 3.515, 21.497], [3.704, 10.181, 21.984], [7.176, 2.105, 19.672], [8.954, 8.766, 21.499], [7.186, 5.897, 18.25], [0.206, 6.372, 23.507], [5.453, 0.795, 21.695], [7.205, 1.123, 23.506], [8.874, 1.627, 17.889], [10.49, 5.713, 17.84], [1.972, 4.926, 17.922], [8.954, 2.27, 23.081], [3.706, 3.564, 23.455], [5.548, 7.091, 17.731], [1.957, 7.517, 23.085], [1.955, 0.796, 21.695], [0.204, 1.124, 23.508], [3.707, 6.371, 23.506], [3.194, 6.592, 16.085], [5.622, 7.976, 11.468], [3.781, 4.682, 19.766], [0.205, 10.183, 21.984], [3.705, 4.932, 21.979], [9.066, 8.499, 19.34], [0.2, 1.734, 15.974], [5.473, 3.197, 19.381], [3.856, 5.788, 17.944], [7.213, 7.371, 19.663], [1.965, 9.928, 17.846], [3.639, 9.89, 19.865], [5.456, 7.518, 23.081], [1.955, 2.269, 23.083], [0.204, 8.814, 23.459], [5.363, 8.352, 19.42], [0.431, 7.429, 16.21], [7.138, 4.666, 19.876], [8.955, 0.793, 21.693], [1.874, 8.704, 19.419], [5.453, 8.766, 21.496], [7.142, 0.594, 18.11], [7.496, 9.915, 19.723], [5.456, 6.044, 21.691], [0.284, 2.138, 19.447], [7.202, 8.815, 23.456], [2.142, 1.978, 17.751], [7.205, 3.566, 23.457], [3.489, 7.373, 19.172], [0.202, 3.565, 23.454], [0.205, 4.933, 21.98], [8.956, 7.518, 23.084], [8.956, 6.045, 21.693], [0.189, 9.887, 19.892], [8.948, 3.135, 19.396], [9.662, 9.555, 17.652], [4.44, 7.451, 9.794], [4.497, 3.425, 15.421], [5.524, 1.796, 17.783], [6.141, 3.922, 15.947], [5.541, 4.572, 17.805], [9.388, 0.755, 13.682], [8.506, 7.231, 14.77], [6.19, 1.735, 10.576], [5.431, 9.805, 18.164], [8.98, 8.684, 15.946], [2.047, 3.412, 14.422], [7.412, 9.656, 16.438], [3.925, 2.77, 13.89], [9.728, 9.778, 14.764], [8.774, 7.111, 17.669], [4.19, 10.397, 16.093], [1.882, 7.347, 15.082], [0.348, 3.249, 14.96], [5.608, 9.046, 16.437]]}, "structure_after_r2SCAN": {"cell_angstrom": [10.5, 10.5, 29.0], "elements": "O O O O O O Si O Si Si Si O O O O O Si Si Si O O O O O O Si Si Si O O O Si O O O O Si O O O O Si O O O O Si Si O O Si Si O O Si O O O O O Si Si Si Si O O O Si O O O Si O O Hf O O Hf Hf Hf O O O Hf O O O O Hf O O O Hf O O Hf O O O O Hf O Hf O O Hf O O O O O O Hf Hf Hf O Hf Hf O O O Hf Hf O Hf O O O Hf O Hf O O O O O O O O Hf Hf O O Hf O Li O O Li O Li O O O Ta O O Ta O O O Ta Ta Li", "tags": "01000110010010111010110110011101111010000110111101110000110000011010101022221112112112212212212122211122122221112211111112221112121121212122221111111111111111111111", "positions_angstrom": [[2.609, 7.785, 8.528], [7.239, 6.173, 12.708], [5.663, 5.964, 8.744], [4.306, 8.141, 6.579], [8.296, 1.01, 6.416], [8.193, 8.529, 11.987], [6.842, 1.98, 11.986], [8.242, 5.737, 7.739], [5.286, 4.387, 8.678], [9.381, 3.644, 12.073], [10.488, 8.053, 6.693], [6.395, 3.799, 7.669], [3.932, 4.16, 12.447], [2.153, 3.563, 5.959], [4.988, 4.019, 10.199], [1.333, 9.775, 9.601], [3.616, 4.479, 10.933], [8.825, 5.439, 6.253], [1.253, 8.197, 9.334], [3.838, 4.085, 8.016], [4.832, 10.277, 10.938], [3.433, 6.106, 10.836], [0.274, 1.742, 6.249], [7.886, 3.202, 11.719], [2.679, 9.085, 14.496], [6.728, 1.001, 6.746], [0.624, 3.317, 6.493], [3.954, 10.116, 14.405], [7.7, 6.773, 10.073], [9.75, -0.04, 10.998], [6.477, 1.127, 8.374], [5.88, 0.265, 9.686], [10.069, 2.476, 13.008], [7.273, 9.895, 10.024], [7.595, 5.013, 15.229], [6.797, 8.0, 7.763], [0.851, 3.397, 9.679], [1.538, 8.068, 6.175], [9.853, 0.628, 8.444], [2.889, 5.972, 6.504], [6.051, 10.086, 6.322], [2.392, 7.074, 11.647], [0.961, 1.814, 10.006], [4.785, 4.361, 5.599], [5.016, 9.311, 13.429], [2.26, 3.946, 10.246], [4.719, 9.022, 11.87], [0.213, 0.421, 9.775], [9.567, 6.902, 5.955], [10.179, 3.963, 10.674], [8.21, 9.998, 11.312], [7.232, 7.289, 11.553], [9.976, 4.324, 5.924], [4.895, 9.647, 8.644], [7.15, 6.618, 8.556], [6.222, 2.207, 5.762], [1.967, 6.538, 13.094], [1.115, 7.331, 10.685], [7.487, 4.775, 5.49], [0.604, 3.731, 8.048], [3.409, 4.463, 6.482], [5.507, 8.925, 7.325], [6.265, 3.812, 6.048], [8.24, 5.764, 13.978], [3.202, 8.46, 11.706], [0.049, 7.833, 8.345], [5.905, 2.366, 13.242], [2.859, 7.511, 6.944], [9.404, 4.873, 13.152], [9.984, 9.557, 6.344], [7.738, 0.63, 12.394], [9.77, 0.587, 6.837], [9.475, 3.252, 21.073], [2.482, 8.503, 21.08], [7.726, 9.916, 21.558], [4.226, 0.857, 23.087], [0.66, 4.409, 19.348], [4.228, 0.412, 17.774], [2.512, 3.119, 18.917], [5.977, 2.004, 22.661], [3.517, 1.002, 13.739], [4.245, 1.888, 19.25], [4.231, 8.548, 23.038], [0.832, 0.612, 17.556], [0.534, 4.73, 15.572], [2.479, 5.781, 21.27], [7.728, 6.107, 23.082], [0.844, 7.11, 18.8], [7.727, 4.666, 21.556], [2.478, 3.253, 21.075], [9.339, 4.286, 17.514], [5.98, 3.25, 21.074], [4.227, 9.916, 21.561], [7.663, 1.844, 19.298], [9.477, 8.501, 21.076], [7.678, 5.618, 17.691], [0.729, 6.107, 23.084], [5.976, 0.529, 21.272], [7.728, 0.858, 23.082], [9.367, 1.395, 17.538], [10.989, 5.502, 17.506], [2.443, 4.687, 17.515], [9.476, 2.004, 22.658], [4.229, 3.299, 23.032], [6.018, 6.82, 17.279], [2.48, 7.252, 22.662], [2.478, 0.531, 21.272], [0.727, 0.859, 23.085], [4.229, 6.105, 23.083], [3.616, 6.547, 15.75], [5.682, 7.802, 11.338], [4.283, 4.436, 19.332], [0.728, 9.918, 21.56], [4.228, 4.666, 21.556], [9.524, 8.23, 18.955], [0.591, 1.684, 15.684], [5.978, 2.962, 18.985], [4.347, 5.506, 17.457], [7.693, 7.097, 19.182], [2.455, 9.678, 17.46], [4.146, 9.61, 19.459], [5.978, 7.253, 22.658], [2.478, 2.004, 22.66], [0.727, 8.549, 23.036], [5.853, 8.051, 18.98], [0.846, 7.345, 15.971], [7.674, 4.41, 19.414], [9.477, 0.528, 21.27], [2.382, 8.432, 19.013], [5.976, 8.501, 21.073], [7.634, 0.369, 17.759], [7.997, 9.66, 19.342], [5.978, 5.778, 21.268], [0.78, 1.922, 19.09], [7.725, 8.55, 23.032], [2.627, 1.722, 17.385], [7.728, 3.3, 23.034], [3.966, 7.102, 18.708], [0.725, 3.3, 23.031], [0.727, 4.668, 21.557], [9.478, 7.253, 22.661], [9.478, 5.78, 21.27], [0.714, 9.67, 19.47], [9.422, 2.908, 18.996], [10.079, 9.369, 17.314], [4.447, 7.384, 9.69], [4.487, 3.626, 15.374], [6.021, 1.566, 17.387], [6.366, 3.648, 15.645], [6.03, 4.292, 17.413], [9.852, 0.545, 13.319], [8.89, 7.152, 14.459], [6.122, 1.686, 10.607], [5.95, 9.545, 17.769], [9.45, 8.579, 15.607], [2.15, 3.214, 13.868], [7.878, 9.566, 15.985], [4.092, 2.85, 13.824], [10.269, 9.602, 14.398], [9.259, 6.897, 17.252], [4.642, 10.302, 15.802], [2.257, 7.315, 14.84], [0.528, 3.15, 14.631], [6.08, 8.948, 15.975]]}, "run_times": ["melt and quench of 2 cells with the learned potential PET-MAD, 64 runs (164 atoms): 1,994 to 6,087 s each on 4 vCPUs (AMD EPYC, Intel Xeon).", "r²SCAN relaxation, 128 runs (164 atoms): 133 to 857 s each on 16 vCPUs (AMD EPYC, Intel Xeon).", "HSE06 single point, 4 runs (164 atoms): 592 to 781 s each on 16 vCPUs (AMD EPYC, Intel Xeon)."]}